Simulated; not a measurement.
{"subject": "A step of wet etching: the Si–O bond of Si(OSiH₃)(OH)₂–OH, attacked in water by HF with H₃PO₄, with 3 further water molecules", "context": "The cluster is a free molecule that stands for one site of SiO₂, with no lattice to hold it. The etchant is met in hot phosphoric acid with a fluoride. Clusters and etchants are crossed systematically, so this needn't be a workable etch, and one step's rate isn't a film's etch rate.", "cluster_smiles": "O[Si:1](O)(O[SiH3])[OH:2]", "etchant_smiles": "[FH:3].OP(O)(O)=O", "numbered_atoms": "1 is the centre, 2 leaves it, and 3 or an atom like it attacks. Protons on N, O, S and halogens are free to move, so the names are of the starting forms.", "total_charge": 0, "method": {"search": "A learned potential (OrbMol-v2), with a correction for the solvent that we fitted to DFT, searched at random for the complexes, intermediates and saddles, with protons passing directly or by way of the other molecules. It kept only paths on which the named etchant breaks the named bond, though a water may bind the centre too, and which leave the cluster's other bonds whole. So an attack by another of the molecules, on another bond or on a capping group may be faster. Most of that search ran on a quicker network that we taught to copy the potential, which then refined the lowest. All structures are closed shells, so no path by way of radicals, or of the solid's own electrons and holes, was searched.", "structures_and_vibrations": "B3LYP-D4 in PySCF, in a C-PCM continuum of water with SMD's radii (but at least 2 Å for metals), then converged the lowest candidates, followed each saddle downhill to both its ends by relaxations in short steps, and gave the vibrations, by differences of its forces. Its basis is def2-SVP on H to F, and def2-TZVP on heavier atoms without the main groups' f functions, with diffuse functions on N, chalcogens and halogens. Every structure, vibration and energy here is from DFT or beyond. ", "energies": "Final energies are single points by PySCF, in the def2-TZVPD basis with density fitting, in SMD's continuum of water at 25 °C, with SMD18's radii for Br and I and at least 2 Å for each metal. Elements past Kr have def2's scalar-relativistic core potentials, and there is no other relativity, no spin–orbit coupling and no counterpoise correction. The second continuum is C-PCM, with 1.2 times the van der Waals radii (1.32 Å for H, and at least 2.4 Å for metals) and no surface tensions. The values in a vacuum are on the same structures. There most ions with two or more negative charges don't bind their last electrons, which only the basis holds in. CCSD(T) is a composite estimate of its basis limit in a vacuum, with ωB97M-V's solvation energy added: Hartree–Fock in quadruple zeta, MP2's correlation extrapolated from triple and quadruple zeta (both by PySCF), and Psi4's DLPNO-CCSD(T) less its local MP2 in triple zeta, with its normal cut-offs, but for a tight one on pairs and looser ones on triples. The bases are jun-cc-pV(n+d)Z for H, B to F and Al to Cl, cc-pwCVnZ for the d block, and aug-cc-pwCVnZ less its highest diffuse shell for the heavier p block, with core potentials from Cu on. The d block's outer cores and the heavier p block's d shells are correlated, and other cores are frozen. On 14 small reactions of ours, the local approximation was 0.014 eV (0.6% of their mean size) from canonical CCSD(T) on average, and at most 0.04 eV (3%), and bound every complex a little too weakly.", "charges_and_bond_orders": "Charges, Wiberg's bond orders (both in intrinsic atomic orbitals) and frontier levels are ωB97M-V's in SMD. Atoms are numbered by their lines in that point's own structure, and angles are in degrees.", "free_energies": "A free energy adds to each method's energy the zero-point and thermal terms of a rigid rotor and harmonic oscillator, with Grimme's free-rotor entropy for soft modes, at 1 mol/L. Each state is the lowest arrangement that was found for it, with no symmetry number or entropy of conformers, so values are for one bond. Changes of conformer and of hydrogen bonds, the moves of protons away from an intermediate's centre or within the reactants' and products' complexes, and a metal's uptake of water are all taken to be fast.", "barriers_and_rates": "The barrier is the largest rise in free energy along the path, from the separate reactants, their complex, or any intermediate that is reached before that rise's top. B3LYP-D4, with estimated thermal terms, judges which minima off the path are so reached. But where such a minimum seemed deep enough to raise the barrier, and its way in lay within about 30 kJ/mol of that top, ωB97M-V at 25 °C settles it for all methods. Every method's barrier is along the path that is lowest by ωB97M-V, which needn't be its own lowest. Rates are Eyring's, with no tunnelling or recrossing. The continuum is that of pure water at 25 °C at every temperature, which is a rough stand-in for a hot or concentrated bath, and its own entropy is counted in the energy. Bringing molecules together costs a gas's entropy here, so a barrier from the separate reactants probably grows too fast with temperature, by roughly 15 kJ/mol in 100 K, and these rates give no reliable activation energy."}, "known_errors": "These calculations missed their check against measurements, in every method. On 31 measured rates of molecules in water, ωB97M-V's barriers are 13 kJ/mol (17%) off on average, which is over a hundredfold in rate. It orders 49 of 53 clearly different pairs of molecules' rates rightly, but its differences are about as far off as the measured ones are large. Against 19 etch rates of Si, Ge and their compounds, each taken as one site's barrier, it's 27 kJ/mol (30%) off, and orders only 16 of 21 clear pairs rightly, so it doesn't predict selectivities. Its 22 activation energies are 30 kJ/mol (51%) too low on average. No molecule tested an oxidation, fluoride's attack on Si, or any bond of Si or Ge but Si–O, and nothing tested HfO₂, ZrO₂, a low-k film or any III–V compound but AlN. For Si–O bonds, ωB97M-V's barriers are 13 kJ/mol (19%) too high on average for four methylsiloxanes with H₃O⁺ and OH⁻, but 30 (30%) too low against six etch rates of silica. In our own tests, three new searches in place of the one, with an earlier and less thorough way of following them up, moved 102 barriers by 4 kJ/mol (6%) on average, 13 of them by over 10, and by at most 26. Converging and vibrating the structures again in a triple-zeta basis on every atom moved 21 smaller cases' barriers by 1.2 kJ/mol (1.4%) on average, and by at most 4. The forces leave out the grid's response. Adding it, on a finer grid, moved 34 structures' free energies by 0.3 kJ/mol on average (0.4% of a typical barrier), and by at most 3.", "separate_reactants": {"about": "The zero of every level is the cluster alone at 1 mol/L, and the etchant together with its waters at 1 mol/L, each in the continuum. That leaves out the coming together of HF and H₃PO₄ from a dilute bath, whose free energy is +3 kJ/mol by ωB97M-V at 1 mol/L, from three waters round each.", "cluster": {"centre": "Si2", "centre's_charge": 1.97, "centre's_neighbours": [{"atoms": "Si2–O4", "group": "OH, which leaves", "length_ang": 1.633, "bond_order": 0.75, "charge": -0.91, "hydrogen_bonds_accepted": 0}, {"atoms": "Si2–O1", "group": "OH", "length_ang": 1.633, "bond_order": 0.75, "charge": -0.91, "hydrogen_bonds_accepted": 0, "angle_from_the_leaving_atom": 102}, {"atoms": "Si2–O3", "group": "OH", "length_ang": 1.638, "bond_order": 0.75, "charge": -0.92, "hydrogen_bonds_accepted": 0, "angle_from_the_leaving_atom": 113}, {"atoms": "Si2–O5", "group": "O(Si)", "length_ang": 1.618, "bond_order": 0.72, "charge": -1.03, "hydrogen_bonds_accepted": 0, "angle_from_the_leaving_atom": 112}], "highest_filled_eV": -11.136, "lowest_empty_eV": 0.59}, "etchant_with_its_waters": {"molecules": "H₃PO₄ + HF + 3 H₂O", "highest_filled_eV": -11.449}}, "mechanism": "associative: the centre takes a new group, and the bond breaks afterwards", "lowest_path_found": [{"point": "the reactants' complex", "molecules": "Si₂H₆O₄ + H₂PO₄⁻ + HF + H₃O⁺ + 2 H₂O", "free_energy_at_25_C_kJ_per_mol": {"ωB97M-V": 26.0, "PBE0-D3(BJ)": 14.9, "r²SCAN-D4": 14.1, "LC-ωPBE-D3(BJ)": 23.9}, "energy_without_thermal_terms_by_ωB97M-V_kJ_per_mol": -43.1, "centre": "Si2", "centre's_charge": 1.94, "centre's_neighbours": [{"atoms": "Si2–O6", "group": "OH, which leaves", "length_ang": 1.649, "bond_order": 0.7, "charge": -0.89, "hydrogen_bonds_accepted": 1}, {"atoms": "Si2–O1", "group": "OH", "length_ang": 1.626, "bond_order": 0.77, "charge": -0.93, "hydrogen_bonds_accepted": 0, "angle_from_the_leaving_atom": 107}, {"atoms": "Si2–O3", "group": "OH", "length_ang": 1.629, "bond_order": 0.77, "charge": -0.94, "hydrogen_bonds_accepted": 0, "angle_from_the_leaving_atom": 110}, {"atoms": "Si2–O4", "group": "O(Si)", "length_ang": 1.62, "bond_order": 0.73, "charge": -1.02, "hydrogen_bonds_accepted": 0, "angle_from_the_leaving_atom": 111}], "imaginary_modes_counted_as_real_per_cm": ["14i"]}, {"point": "saddle 1", "what": "Between the two ends of its descents, Si2–F7 forms and H22 moves from F7 to O12.", "unstable_mode_per_cm": "171i", "that_mode_mostly_changes": ["Si2–F7", "F7–H22"], "free_energy_at_25_C_kJ_per_mol": {"ωB97M-V": 56.5, "PBE0-D3(BJ)": 54.5, "r²SCAN-D4": 46.0, "LC-ωPBE-D3(BJ)": 58.2, "ωB97M-V in C-PCM": 64.7}, "energy_without_thermal_terms_by_ωB97M-V_kJ_per_mol": -21.0, "centre": "Si2", "centre's_charge": 1.91, "centre's_neighbours": [{"atoms": "Si2–O6", "group": "OH, which leaves", "length_ang": 1.656, "bond_order": 0.71, "charge": -0.88, "hydrogen_bonds_accepted": 1}, {"atoms": "Si2–O1", "group": "OH", "length_ang": 1.643, "bond_order": 0.76, "charge": -0.91, "hydrogen_bonds_accepted": 0, "angle_from_the_leaving_atom": 120}, {"atoms": "Si2–O3", "group": "OH", "length_ang": 1.674, "bond_order": 0.67, "charge": -0.87, "hydrogen_bonds_accepted": 1, "angle_from_the_leaving_atom": 115}, {"atoms": "Si2–O4", "group": "O(Si)", "length_ang": 1.656, "bond_order": 0.66, "charge": -1.03, "hydrogen_bonds_accepted": 0, "angle_from_the_leaving_atom": 98}, {"atoms": "Si2–F7", "group": "F", "length_ang": 2.197, "bond_order": 0.22, "charge": -0.65, "hydrogen_bonds_accepted": 1, "angle_from_the_leaving_atom": 83}], "other_changing_bonds": [{"atoms": "F7–H22", "length_ang": 1.349, "bond_order": 0.24}, {"atoms": "O12–H22", "length_ang": 1.062, "bond_order": 0.58}]}, {"point": "intermediate 1", "what": "an adduct", "molecules": "Si₂H₆O₄F⁻ + H₃PO₄ + H₃O⁺ + 2 H₂O", "free_energy_at_25_C_kJ_per_mol": {"ωB97M-V": 33.9, "PBE0-D3(BJ)": 32.0, "r²SCAN-D4": 24.1, "LC-ωPBE-D3(BJ)": 32.6, "ωB97M-V in C-PCM": 40.6}, "energy_without_thermal_terms_by_ωB97M-V_kJ_per_mol": -44.3, "centre": "Si2", "centre's_charge": 1.91, "centre's_neighbours": [{"atoms": "Si2–O6", "group": "OH, which leaves", "length_ang": 1.694, "bond_order": 0.65, "charge": -0.85, "hydrogen_bonds_accepted": 1}, {"atoms": "Si2–O1", "group": "OH", "length_ang": 1.662, "bond_order": 0.73, "charge": -0.9, "hydrogen_bonds_accepted": 0, "angle_from_the_leaving_atom": 121}, {"atoms": "Si2–O3", "group": "OH", "length_ang": 1.696, "bond_order": 0.65, "charge": -0.86, "hydrogen_bonds_accepted": 1, "angle_from_the_leaving_atom": 118}, {"atoms": "Si2–O4", "group": "O(Si)", "length_ang": 1.759, "bond_order": 0.52, "charge": -1.0, "hydrogen_bonds_accepted": 1, "angle_from_the_leaving_atom": 89}, {"atoms": "Si2–F7", "group": "F", "length_ang": 1.744, "bond_order": 0.47, "charge": -0.62, "hydrogen_bonds_accepted": 1, "angle_from_the_leaving_atom": 89}]}, {"point": "saddle 2", "what": "Between the two ends of its descents, H21 moves from O12 to O6.", "unstable_mode_per_cm": "550i", "that_mode_mostly_changes": ["O12–H21", "O6–H21"], "free_energy_at_25_C_kJ_per_mol": {"ωB97M-V": 39.1, "PBE0-D3(BJ)": 34.2, "r²SCAN-D4": 25.5, "LC-ωPBE-D3(BJ)": 36.0, "ωB97M-V in C-PCM": 44.9}, "energy_without_thermal_terms_by_ωB97M-V_kJ_per_mol": -33.0, "centre": "Si2", "centre's_charge": 1.92, "centre's_neighbours": [{"atoms": "Si2–O6", "group": "OH₂, which leaves", "length_ang": 1.723, "bond_order": 0.58, "charge": -0.77, "hydrogen_bonds_accepted": 0}, {"atoms": "Si2–O1", "group": "OH", "length_ang": 1.666, "bond_order": 0.72, "charge": -0.9, "hydrogen_bonds_accepted": 0, "angle_from_the_leaving_atom": 119}, {"atoms": "Si2–O3", "group": "OH", "length_ang": 1.683, "bond_order": 0.68, "charge": -0.87, "hydrogen_bonds_accepted": 1, "angle_from_the_leaving_atom": 118}, {"atoms": "Si2–O4", "group": "O(Si)", "length_ang": 1.76, "bond_order": 0.52, "charge": -1.01, "hydrogen_bonds_accepted": 1, "angle_from_the_leaving_atom": 89}, {"atoms": "Si2–F7", "group": "F", "length_ang": 1.706, "bond_order": 0.5, "charge": -0.65, "hydrogen_bonds_accepted": 0, "angle_from_the_leaving_atom": 88}], "other_changing_bonds": [{"atoms": "O6–H21", "length_ang": 1.186, "bond_order": 0.42}, {"atoms": "O12–H21", "length_ang": 1.219, "bond_order": 0.41}]}, {"point": "intermediate 2", "what": "an adduct", "molecules": "Si₂H₇O₄F + H₃PO₄ + 3 H₂O", "free_energy_at_25_C_kJ_per_mol": {"ωB97M-V": 31.8, "PBE0-D3(BJ)": 34.7, "r²SCAN-D4": 28.0, "LC-ωPBE-D3(BJ)": 36.1, "ωB97M-V in C-PCM": 43.8}, "energy_without_thermal_terms_by_ωB97M-V_kJ_per_mol": -48.5, "centre": "Si2", "centre's_charge": 1.93, "centre's_neighbours": [{"atoms": "Si2–O6", "group": "OH₂, which leaves", "length_ang": 1.893, "bond_order": 0.4, "charge": -0.69, "hydrogen_bonds_accepted": 0}, {"atoms": "Si2–O1", "group": "OH", "length_ang": 1.66, "bond_order": 0.71, "charge": -0.87, "hydrogen_bonds_accepted": 1, "angle_from_the_leaving_atom": 86}, {"atoms": "Si2–O3", "group": "OH", "length_ang": 1.674, "bond_order": 0.68, "charge": -0.86, "hydrogen_bonds_accepted": 1, "angle_from_the_leaving_atom": 88}, {"atoms": "Si2–O4", "group": "O(Si)", "length_ang": 1.638, "bond_order": 0.71, "charge": -1.02, "hydrogen_bonds_accepted": 0, "angle_from_the_leaving_atom": 87}, {"atoms": "Si2–F7", "group": "F", "length_ang": 1.717, "bond_order": 0.49, "charge": -0.6, "hydrogen_bonds_accepted": 1, "angle_from_the_leaving_atom": 178}]}, {"point": "saddle 3", "what": "Between the two ends of its descents, Si2–O6 breaks.", "unstable_mode_per_cm": "115i", "that_mode_mostly_changes": ["Si2–O6"], "free_energy_at_25_C_kJ_per_mol": {"PBE0-D3(BJ)": 46.0, "r²SCAN-D4": 38.8, "LC-ωPBE-D3(BJ)": 51.4, "ωB97M-V in C-PCM": 55.1}, "energy_without_thermal_terms_by_ωB97M-V_kJ_per_mol": -36.1, "centre": "Si2", "centre's_charge": 1.95, "centre's_neighbours": [{"atoms": "Si2–O6", "group": "OH₂, which leaves", "length_ang": 2.234, "bond_order": 0.23, "charge": -0.74, "hydrogen_bonds_accepted": 0}, {"atoms": "Si2–O1", "group": "OH", "length_ang": 1.648, "bond_order": 0.73, "charge": -0.87, "hydrogen_bonds_accepted": 1, "angle_from_the_leaving_atom": 86}, {"atoms": "Si2–O3", "group": "OH", "length_ang": 1.649, "bond_order": 0.73, "charge": -0.88, "hydrogen_bonds_accepted": 1, "angle_from_the_leaving_atom": 82}, {"atoms": "Si2–O4", "group": "O(Si)", "length_ang": 1.626, "bond_order": 0.72, "charge": -1.02, "hydrogen_bonds_accepted": 0, "angle_from_the_leaving_atom": 82}, {"atoms": "Si2–F7", "group": "F", "length_ang": 1.646, "bond_order": 0.56, "charge": -0.61, "hydrogen_bonds_accepted": 0, "angle_from_the_leaving_atom": 177}]}, {"point": "the products' complex", "molecules": "Si₂H₅O₃F + H₃PO₄ + 4 H₂O", "free_energy_at_25_C_kJ_per_mol": {"ωB97M-V": 6.4, "PBE0-D3(BJ)": 0.2, "r²SCAN-D4": 0.8, "LC-ωPBE-D3(BJ)": 8.6, "ωB97M-V in C-PCM": 14.1}, "energy_without_thermal_terms_by_ωB97M-V_kJ_per_mol": -65.2, "centre": "Si2", "centre's_charge": 2.0, "centre's_neighbours": [{"atoms": "Si2–O6", "group": "OH₂, which leaves", "length_ang": 3.662, "bond_order": 0, "charge": -0.75, "hydrogen_bonds_accepted": 1}, {"atoms": "Si2–O1", "group": "OH", "length_ang": 1.627, "bond_order": 0.75, "charge": -0.9, "hydrogen_bonds_accepted": 1}, {"atoms": "Si2–O3", "group": "OH", "length_ang": 1.62, "bond_order": 0.77, "charge": -0.92, "hydrogen_bonds_accepted": 1}, {"atoms": "Si2–O4", "group": "O(Si)", "length_ang": 1.604, "bond_order": 0.76, "charge": -1.02, "hydrogen_bonds_accepted": 0}, {"atoms": "Si2–F7", "group": "F", "length_ang": 1.607, "bond_order": 0.63, "charge": -0.58, "hydrogen_bonds_accepted": 0}]}], "barrier": {"at_25_C_kJ_per_mol": {"ωB97M-V": 56.5, "PBE0-D3(BJ)": 54.5, "r²SCAN-D4": 46.0}, "range_over_the_methods_kJ_per_mol": 18.7, "that_range_as_percent_of_ωB97M-V's_barrier": 33, "by_ωB97M-V_it_runs": "from the separate reactants to saddle 1", "its_parts_by_ωB97M-V_kJ_per_mol": {"energy_in_a_vacuum": -74.8, "the_continuum": 53.8, "zero_point_energy": 15.2, "thermal_enthalpy": -5.6, "minus_T_times_entropy": 68.0}, "the_same_rise_by_the_structures'_B3LYP-D4_kJ_per_mol": 55.0}, "rates": [{"celsius": 25, "barrier_by_ωB97M-V_kJ_per_mol": 56.5, "log10_of_the_rate_per_second_with_1_mol_per_L_of_etchant_with_its_parts_together": {"ωB97M-V": 2.9, "PBE0-D3(BJ)": 3.2, "r²SCAN-D4": 4.7, "LC-ωPBE-D3(BJ)": 2.6, "ωB97M-V in C-PCM": 1.5}}, {"celsius": 80, "barrier_by_ωB97M-V_kJ_per_mol": 69.2, "log10_of_the_rate_per_second_with_1_mol_per_L_of_etchant_with_its_parts_together": {"ωB97M-V": 2.6, "PBE0-D3(BJ)": 2.9, "r²SCAN-D4": 4.2, "LC-ωPBE-D3(BJ)": 2.4, "ωB97M-V in C-PCM": 1.4}}, {"celsius": 160, "barrier_by_ωB97M-V_kJ_per_mol": 87.8, "log10_of_the_rate_per_second_with_1_mol_per_L_of_etchant_with_its_parts_together": {"ωB97M-V": 2.4, "PBE0-D3(BJ)": 2.6, "r²SCAN-D4": 3.6, "LC-ωPBE-D3(BJ)": 2.2, "ωB97M-V in C-PCM": 1.4}}], "net_reaction": {"about": "That bond's reaction with the neutral reagent, between separate molecules in the continuum with no explicit water, each at 1 mol/L but for water, which is pure. Against eight measured equilibria, ωB97M-V's net reactions are 28 kJ/mol (109%) too favourable for the four in which HF replaces a borate's OH, and 6 (47%) off on average for the rest. Against the NBS tables (Wagman et al., J. Phys. Chem. Ref. Data 11, Suppl. 2, 1982), ωB97M-V in SMD hydrates a lone HF 14 kJ/mol (43%) too weakly, and a water 4 kJ/mol (16%) too strongly, which by itself makes the side with HF too high.", "smiles": "F + O[Si](O)(O)O[SiH3] >> O + O[Si](O)(F)O[SiH3]", "free_energy_at_25_C_kJ_per_mol": {"ωB97M-V": -33.0, "PBE0-D3(BJ)": -31.6, "r²SCAN-D4": -34.9, "LC-ωPBE-D3(BJ)": -31.8, "CCSD(T)": -34.0, "ωB97M-V in C-PCM": -30.7}, "energy_without_thermal_terms_by_ωB97M-V_kJ_per_mol": -41.0}, "other_saddles_or_held_points": {"about": "These are the structures' own B3LYP-D4 energies, with no thermal terms, above the reactants' complex. None is on the paths above.", "list": [{"between": ["the reactants' complex", "intermediate 2"], "is_a_saddle": true, "energy_kJ_per_mol": 69.2, "changing_bonds_ang": ["Si–F 2.21", "O–H 1.51", "F–H 1.27", "O–H 1.39", "O–H 1.04", "O–H 1.07", "O–H 1.10"]}]}, "starts_in_the_search": 9590, "series": ["Si–OH, with OH or OSiH₃ on the centre, in which what changes is the number of OSiH₃ groups on the centre", "Si(OSiH₃)(OH)₂–OH with each etchant"], "structures_ang": {"the separate cluster": ["O -1.291 1.929 0.038", "Si -0.788 0.436 0.470", "O 0.247 0.451 1.739", "O -2.203 -0.311 0.795", "O 0.019 -0.307 -0.720", "Si 1.414 -0.958 -1.309", "H -0.630 2.605 -0.171", "H -0.037 0.858 2.571", "H -2.192 -1.245 1.052", "H 2.207 0.100 -1.977", "H 2.203 -1.549 -0.201", "H 1.050 -2.008 -2.287"], "the reactants' complex": ["O 0.455 -2.649 0.851", "Si -0.036 -1.224 1.460", "O 1.169 -0.199 1.849", "O -0.832 -1.571 2.827", "Si -1.863 -1.099 4.020", "O -1.039 -0.530 0.350", "F 2.023 -2.592 -1.333", "O 0.113 -0.624 -4.449", "P 0.184 -0.116 -2.942", "O -0.115 1.356 -2.985", "O -0.960 -0.951 -2.238", "O 1.526 -0.468 -2.311", "O 2.284 1.117 -0.247", "O 0.366 2.710 -0.931", "O -1.593 2.106 0.721", "H 1.038 -2.660 0.058", "H 1.639 0.279 1.120", "H -1.150 -0.219 4.977", "H -3.010 -0.366 3.433", "H -2.343 -2.313 4.717", "H -1.300 0.415 0.492", "H 1.798 -1.688 -1.783", "H 0.316 -1.567 -4.575", "H 0.128 2.187 -1.809", "H -1.007 -0.820 -1.240", "H 3.215 1.390 -0.250", "H 2.153 0.521 -1.030", "H -0.388 2.548 -0.282", "H 1.174 2.207 -0.572", "H -2.475 2.421 0.462", "H -1.471 2.399 1.640"], "saddle 1": ["O -0.925 3.054 1.806", "Si -0.877 1.731 0.833", "O -1.554 0.299 1.374", "O -2.045 2.163 -0.259", "Si -3.515 1.715 -0.822", "O 0.369 1.542 -0.241", "F 0.649 1.166 2.309", "O 1.038 -2.573 0.598", "P 2.115 -1.668 1.102", "O 2.507 -0.536 0.092", "O 3.375 -2.592 1.373", "O 1.831 -0.932 2.434", "O -0.275 -0.198 -2.253", "O 2.326 -1.035 -2.404", "O -1.134 -1.698 -0.334", "H -0.286 3.014 2.535", "H -1.133 -0.057 2.173", "H -3.900 2.657 -1.900", "H -4.535 1.768 0.256", "H -3.476 0.337 -1.372", "H 1.187 1.135 0.094", "H 1.310 -0.008 2.378", "H -0.876 -1.186 -1.179", "H 2.470 -0.780 -0.910", "H 4.159 -2.138 1.730", "H -0.867 0.121 -2.953", "H -0.070 0.578 -1.672", "H 1.373 -0.819 -2.546", "H 2.414 -1.979 -2.610", "H -0.247 -2.090 0.043", "H -1.409 -0.990 0.327"], "intermediate 1": ["O -1.938 -2.584 1.084", "Si -1.003 -1.211 1.137", "O 0.516 -1.202 1.892", "O -0.266 -1.598 -0.412", "Si -0.776 -2.561 -1.652", "O -1.568 0.247 0.485", "F -1.684 -0.749 2.675", "O 1.968 2.207 -2.195", "P 1.258 1.539 -0.981", "O 1.642 2.246 0.278", "O 1.675 0.023 -0.981", "O -0.281 1.588 -1.293", "O -0.934 1.699 3.703", "O 1.310 1.180 2.566", "O 1.654 1.037 -4.478", "H -2.547 -2.699 1.828", "H 0.772 1.208 -4.847", "H -0.626 -3.999 -1.325", "H 0.089 -2.243 -2.816", "H -2.188 -2.285 -2.010", "H -0.853 1.081 -0.619", "H -2.038 0.822 1.107", "H 1.834 1.749 -3.097", "H 1.434 1.648 1.655", "H 0.933 -0.644 -0.780", "H -1.472 2.401 3.305", "H 1.220 -1.576 1.341", "H -1.359 0.857 3.430", "H 0.455 1.530 3.012", "H 1.083 0.213 2.346", "H 1.689 0.074 -4.358"], "saddle 2": ["O -2.143 -2.650 0.113", "Si -1.016 -1.472 0.458", "O 0.422 -1.803 1.267", "O -0.248 -1.716 -1.106", "Si -0.760 -2.491 -2.468", "O -1.343 0.155 -0.004", "F -1.738 -1.122 1.964", "O 1.804 1.713 -3.109", "P 1.307 1.363 -1.637", "O 1.903 2.317 -0.643", "O 1.798 -0.105 -1.313", "O -0.214 1.348 -1.760", "O 1.565 0.080 2.834", "O 1.021 2.298 1.744", "O -1.636 2.183 1.740", "H -2.816 -2.782 0.796", "H 1.131 -2.110 0.683", "H -0.787 -3.963 -2.288", "H 0.220 -2.161 -3.534", "H -2.103 -2.026 -2.895", "H -0.809 0.730 -0.894", "H -1.583 0.811 0.699", "H 2.746 1.943 -3.179", "H 1.280 1.388 2.179", "H 1.057 -0.793 -1.298", "H 2.516 -0.107 2.850", "H 1.158 -0.643 2.285", "H 1.371 2.307 0.772", "H 0.017 2.328 1.724", "H -1.998 2.031 2.629", "H -2.122 2.948 1.389"], "intermediate 2": ["O -0.582 -0.817 1.487", "Si -0.808 -1.171 -0.119", "O -0.140 -0.189 -1.299", "O -1.445 -2.607 -0.580", "Si -2.915 -3.215 -1.022", "O 0.864 -2.052 -0.014", "F -2.307 -0.335 -0.179", "O 0.173 3.412 -0.909", "P 1.447 2.842 -0.187", "O 2.583 3.786 -0.262", "O 0.948 2.490 1.256", "O 1.846 1.482 -0.902", "O 3.076 -0.706 0.309", "O 1.701 0.375 2.472", "O -2.187 2.462 -0.342", "H 0.902 -0.155 2.244", "H -0.777 0.388 -1.750", "H -3.887 -3.083 0.090", "H -2.714 -4.647 -1.340", "H -3.431 -2.507 -2.218", "H 1.731 -1.535 0.103", "H 1.093 0.831 -1.050", "H -0.720 2.991 -0.672", "H 2.403 -0.031 1.922", "H -1.290 -0.285 1.880", "H 1.014 -2.706 -0.717", "H 3.906 -1.117 0.024", "H 2.971 0.118 -0.212", "H 1.322 1.656 1.733", "H -2.499 2.833 0.498", "H -2.280 1.494 -0.244"], "saddle 3": ["O 0.071 1.502 0.345", "Si 1.375 0.755 1.022", "O 2.155 -0.419 0.168", "O 1.491 0.766 2.644", "Si 2.318 1.510 3.864", "O -0.012 -0.942 1.458", "F 2.450 1.945 0.648", "O -2.614 0.586 0.229", "P -2.638 -0.494 -0.972", "O -2.360 0.183 -2.282", "O -4.147 -1.008 -1.067", "O -1.711 -1.580 -0.507", "O -0.026 -2.566 -2.434", "O 1.582 -0.403 -2.624", "O -0.135 1.411 -2.344", "H -0.829 1.151 0.503", "H 1.828 -1.322 0.305", "H 1.847 0.918 5.137", "H 3.773 1.278 3.708", "H 2.043 2.966 3.853", "H -0.664 -1.207 0.751", "H -0.017 1.620 -1.374", "H -3.161 1.376 0.070", "H -0.521 -0.827 2.275", "H -4.434 -1.556 -0.316", "H -0.641 -2.272 -1.718", "H 0.416 -3.354 -2.084", "H 1.985 -0.380 -1.730", "H 1.037 -1.237 -2.612", "H 0.592 0.667 -2.533", "H -1.052 0.931 -2.385"], "the products' complex": ["O -1.567 -0.194 0.752", "Si -1.811 -0.594 -0.806", "O -1.086 0.424 -1.837", "O -1.330 -2.094 -1.113", "Si -0.631 -3.223 -2.097", "O 1.625 0.658 -1.011", "F -3.401 -0.501 -1.016", "O 1.585 2.452 0.789", "P 0.548 2.550 1.955", "O 0.632 3.853 2.644", "O -0.899 2.334 1.332", "O 0.797 1.361 2.957", "O 2.358 -1.729 0.202", "O 0.513 -1.098 2.063", "O -1.358 3.003 -1.402", "H -0.820 -0.635 1.257", "H -1.240 1.414 -1.737", "H 0.594 -3.723 -1.432", "H -0.289 -2.605 -3.398", "H -1.593 -4.331 -2.290", "H 1.878 -0.219 -0.643", "H 0.733 0.419 2.608", "H 1.543 1.686 0.097", "H 0.413 -1.789 2.735", "H -1.172 1.391 1.134", "H 0.736 0.538 -1.405", "H 2.222 -2.563 -0.277", "H 3.287 -1.746 0.487", "H 1.218 -1.404 1.434", "H -1.238 3.004 -0.430", "H -2.247 3.360 -1.550"]}, "run_times": ["search by a learned potential (OrbMol-v2) plus a model of solvation (31 atoms): 1,193 s on 32 vCPUs (AMD EPYC).", "convergence of saddles, with the descents to their ends, by B3LYP-D4 in C-PCM water, in PySCF, 5 runs (31 atoms): 866 to 1,300 s each on 16 vCPUs (AMD EPYC, Intel Xeon).", "relaxation of the lowest candidates by B3LYP-D4 in C-PCM water, in PySCF, 5 runs (31 atoms): 88 to 1,107 s each on 16 vCPUs (AMD EPYC, Intel Xeon).", "vibrations by B3LYP-D4 in C-PCM water, in PySCF, 7 runs (31 atoms): 1,019 to 1,585 s each on 32 vCPUs (AMD EPYC, Intel Xeon).", "def2-TZVPD single points in PySCF, in four functionals in SMD water, and in ωB97M-V also in C-PCM and a vacuum, 11 runs (31 atoms): 900 to 1,442 s each on 8 vCPUs (AMD EPYC, Intel Xeon).", "search by a learned potential (OrbMol-v2) plus a model of solvation, 3 runs (11 to 19 atoms): 74 to 689 s each on 16 vCPUs (AMD EPYC, Intel Xeon).", "relaxation of the lowest candidates by B3LYP-D4 in C-PCM water, in PySCF, 4 runs (2 to 12 atoms): 12 to 236 s each on 4 vCPUs (AMD EPYC).", "vibrations by B3LYP-D4 in C-PCM water, in PySCF, 4 runs (2 to 12 atoms): 7 to 245 s each on 4 vCPUs (AMD EPYC).", "relaxation of the lowest candidates by B3LYP-D4 in C-PCM water, in PySCF (19 atoms): 320 s on 8 vCPUs (AMD EPYC).", "vibrations by B3LYP-D4 in C-PCM water, in PySCF (19 atoms): 299 s on 16 vCPUs (AMD EPYC).", "search by a learned potential (OrbMol-v2) plus a model of solvation, 2 runs (2 to 3 atoms): 10 to 11 s each on 4 vCPUs (AMD EPYC).", "def2-TZVPD single points in PySCF, in four functionals in SMD water, and in ωB97M-V also in C-PCM and a vacuum, 5 runs (2 to 19 atoms): 11 to 360 s each on 4 vCPUs (AMD EPYC)."]}